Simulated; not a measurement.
{"formula": "La4CuAl3O12", "space_group": "Im-3m", "property": "relaxed structure and formation energy", "method": {"name": "r²SCAN", "program": "dft", "known_error": "On oxides and halides in our tests, it missed measured formation enthalpies by 0.07 eV per atom and volumes by 1% on average. Its competing phases and elements may have used any of our builds. Put on one zero, their energies agreed within 0.13 meV per atom in nine of ten, but about one magnetic run in fifty ended in another state."}, "notes": ["A learned potential took the relaxation's first steps, and DFT finished it. No distortion of lower symmetry was looked for, except any that an order of spins or orbitals brings, so the crystal may be unstable against one.", "The hull is built from a list of measured and predicted phases of these elements, in the same method. Most of those were relaxed by a learned potential and then loosely by DFT, which in a few left the potential's cell as it was.", "In our tests the cohesive energies of 22 transition metals missed by 0.4 eV per atom on average, and a compound carries its elements' errors in proportion.", "A label such as O1 counts that element's sites, in the structure's order.", "The formation energy is relative to double hcp La, fcc Cu, fcc Al and O₂ molecules.", "Our list of phases has no other structure of this formula, so none was compared.", "r²SCAN can choose the wrong magnetic order, or give one to a crystal that really has none."], "caution": "Some of these results are doubtful; see the notes after them.", "structure": {"cell": {"a": 7.61}, "sites": [["La", "8c", 0.25, 0.25, 0.25], ["Cu", "2a", 0, 0, 0], ["Al", "6b", 0, 0.5, 0.5], ["O", "12d", 0.25, 0, 0.5], ["O", "12e", 0.255, 0, 0]], "relaxed_in": "r²SCAN", "before_relaxation": {"source": "a calculated one from the Alexandria database", "space_group": "Im-3m", "cell": {"a": 7.662}, "sites": [["La", "8c", 0.25, 0.25, 0.25], ["Cu", "2a", 0, 0, 0], ["Al", "6b", 0, 0.5, 0.5], ["O", "12d", 0.25, 0, 0.5], ["O", "12e", 0.256, 0, 0]]}}, "values": {"formation_energy_eV_per_atom": -3.242, "energy_above_hull_meV_per_atom": 37, "cohesive_energy_eV_per_atom": 6.47, "band_gap_eV": 1.45, "density_g_per_cm3": 6.72, "volume_Å3_per_atom": 11.02, "magnetic_order": "antiferromagnetic", "kind_of_order_is_decided_in_this_method": true, "net_moment_μB_per_formula_unit": 0.0, "dimensions_of_bonding": 3, "is_polar": false, "nearest_neighbours_Å": {"Al–O": 1.86, "Cu–O": 1.94, "La–O": 2.69}, "neighbours": {"La": "12 O at 2.69 Å [LaO₁₂ cuboctahedron]", "Cu": "6 O at 1.94 Å [CuO₆ octahedron]", "Al": "6 O (2 at 1.86 and 4 at 1.90 Å) [AlO₆ octahedron]", "O1": "2 Al at 1.90 Å (180° apart) and 4 La at 2.69 Å", "O2": "1 Al at 1.86 Å, 1 Cu at 1.94 Å (Al–O–Cu 180°) and 4 La at 2.69 Å"}, "shortest_distances_of_other_pairs_Å": {"La–Cu": 3.3, "La–Al": 3.3, "La–La": 3.8, "Cu–Al": 3.8, "Al–Al": 3.8}, "lowest_mixture_of_other_formulas": [{"formula": "LaAlO3", "space_group": "R-3c", "share_of_atoms": 0.75, "formation_energy_eV_per_atom": -3.617, "structure_is_from": "the Materials Project"}, {"formula": "LaCuO3", "space_group": "R-3c", "share_of_atoms": 0.25, "formation_energy_eV_per_atom": -2.266, "structure_is_from": "the Materials Project"}], "energy_above_that_mixture_meV_per_atom": 37}, "notes_on_the_results": {"notes": ["Through its 12 O, La shares faces with 6 La, 2 Cu and 6 Al, and corners with 12 La. Through its 6 O, Cu shares faces with 8 La, and corners with 6 Al. Through its 6 O, Al shares faces with 8 La, and corners with 2 Cu and 4 Al (Al–O–Al 180°).", "Whether the band gap is direct is left open, since the calculated cell, of 40 atoms, is nearly 8 copies of a smaller one, whose bands it folds together.", "Without a U, the gap in r²SCAN of a compound with moments on an open d shell can be several times too narrow."]}, "run_times": {"relaxation_and_ground_state": ["The learned potential PET-MAD, first guess at the structure, which DFT may not use (20 atoms): 15 s on 4 vCPUs (Intel Xeon).", "r²SCAN single point, 6 runs: from 9 s (20 atoms, 4×4×4 k-mesh, light settings) to 24 s (20 atoms, 6×6×6 k-mesh, spin-polarised) on 4 vCPUs (AMD EPYC), summing to 90 s.", "r²SCAN single point, 2 runs (40 atoms, spin-polarised): 10 s (32 k-points, light settings) and 24 s (108 k-points) on 16 vCPUs (AMD EPYC).", "r²SCAN relaxation (20 atoms, 4×4×4 k-mesh, spin-polarised, 5 steps): 9 s on 16 vCPUs (AMD EPYC).", "r²SCAN single point with band energies, 2 runs (40 atoms, 108 k-points, spin-polarised): 40 s (bands at 38 k-points) and 49 s (bands at 54 k-points) on 16 vCPUs (AMD EPYC).", "Together these used 42 vCPU-minutes."]}}